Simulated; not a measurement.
{"material": "amorphous SiO₂/largely crystalline HfO₂ with an oxide layer of 75% Zr and 25% Ti", "family": "dipole layers between amorphous silica and largely crystalline hafnia", "design": {"dopant": "Zr", "codopant": "Ti", "share": 25}, "added_cations_1e14_per_cm2": {"Ti": 1.81, "Zr": 5.44}, "method": "Learned potentials made this structure. NEP89 quenched the two films, and PET-MAD relaxed them, and then, with every mass set to 25 u, melted the middle of the stack at 5000 K, held it at 3200 K for 4.5 ps, cooled it to 1400 K in 9 ps and then to 100 K, and relaxed it. r²SCAN at 500 eV (PAW, Γ point, dipole correction) then relaxed it for up to 12 steps, towards 0.12 eV/Å. Atoms tagged 0 stayed where the potentials put them, and those tagged 2 moved as one body. The undoped stacks' and crystalline oxides' values were calculated beforehand in the DFT code, with the same PAW files. A threshold shift is the vacuum step of a blank, which is the same stack with a layer of HfO₂, less this stack's.", "check_against_measurements": "This method missed its check: for six elements, differences between mean shifts were 0.32 V off, where 0.25 was allowed and predicting no change gives 0.44. That supports a large change's direction, and not its size. The other quantities are unchecked. Measured with Ti alone, in other stacks: about +0.25 V for 1 nm of its oxide (Maeng et al., Applied Physics Letters 96, 082905, 2010). No measured shift was compared for Zr.", "limits": "There is no silicon channel, gate metal or fixed charge, and the layer was put at the interface by hand. The potentials have no explicit long-range electrostatics. PET-MAD's energies favour large dipoles more than r²SCAN's do, so it probably exaggerates differences between layers. The slab's free faces can set its gap. The melt's height is fixed by an assumed volume for each oxide, which the added thickness mostly repeats.", "note": "This is one small glass. Its step scatters from glass to glass by 0.6 to 1.2 V, depending on the layer, so only the mean of many is a prediction. A state's shares are as the DFT code divides it among the atoms, and another division would give other shares.", "zero_of_the_shifts": "The blank only adds HfO₂ to HfO₂, which should shift nothing, yet its vacuum step lies 0.26 ± 0.05 V from that of the stack with no layer, for an unknown cause. So the zero of these shifts is unsure by about that much, and those from the blank were mostly more negative than the measured ones. This layer's mean shift is negative from the blank and positive from the stack with no layer, so the calculation doesn't show which way it moves a threshold.", "threshold_shift_of_all_cells_V": {"mean": -0.047, "standard_error": 0.061, "cells": 127, "mean_from_the_stack_with_no_layer": 0.218}, "r2SCAN": {"vacuum_step_hafnia_less_silica_eV": -2.323, "slab_gap_eV": 3.135, "highest_filled_state_shares": {"Si": 0.01, "O": 0.96, "Hf": 0.01, "Zr": 0.01, "Ti": 0.0}, "lowest_empty_state_shares": {"Si": 0.0, "O": 0.21, "Hf": 0.1, "Zr": 0.01, "Ti": 0.68}, "threshold_shift_V": 0.241, "largest_force_left_eV_per_angstrom": 0.101, "dopants": {"Ti": {"effective_coordination_number": 4.11, "oxygen_bond_angstrom": 1.85, "share_of_its_oxygens_on_Si": 0.56, "share_of_its_oxygens_on_Hf": 0.44}, "Zr": {"effective_coordination_number": 5.01, "oxygen_bond_angstrom": 2.055, "share_of_its_oxygens_on_Si": 0.55, "share_of_its_oxygens_on_Hf": 0.45}}, "Si_O_Si_bridges": 38, "oxygens_on_one_Si": 20, "O_O_bonds": 0}, "structure_from_the_learned_potentials": {"cell_angstrom": [10.5, 10.5, 29.0], "elements": "Si Si Si O O Si O Si O O O O O Si O Si O Si O O O Si O O Si O O O O O Si Si Si O Si Si O Si O O O O Si O Si O O O O O Si Si O O O Si Si O O O Si O O Si O O O O O O O O Hf O O O Hf O O O O O O O O O O O Hf Hf O O O O Hf O Hf Hf Hf Hf Hf O O O O Hf O Hf O Hf Hf O O O O Hf O O Hf O Hf Hf Hf O O Hf Hf O Hf Hf O O O O Hf O O O O O O O O O O O Zr Ti Zr O O O O Zr Zr O O Ti O O O O O O Zr Zr O O", "tags": "100000100111101010100010000011111100110000011010001111111110111101101000122212212212222111111221112121211212122211211122211221112212212111221221111111111111111111111111", "positions_angstrom": [[3.226, 5.074, 11.093], [4.351, 6.326, 8.725], [2.448, 8.462, 7.876], [2.838, 4.144, 6.036], [7.627, 9.33, 5.179], [5.653, 1.527, 7.626], [4.844, 0.973, 8.89], [7.677, 0.293, 5.873], [6.146, 0.677, 6.306], [7.783, 6.136, 15.409], [0.052, 6.549, 10.245], [3.895, 6.305, 10.258], [2.439, 7.325, 15.384], [7.079, 5.138, 5.979], [7.368, 10.011, 10.967], [1.261, 4.443, 6.286], [0.288, 2.894, 10.149], [0.442, 7.311, 6.227], [2.832, 0.481, 10.492], [1.574, 8.473, 6.493], [0.241, 3.421, 5.485], [9.214, 2.897, 5.801], [9.045, 2.199, 12.326], [8.537, 1.519, 5.142], [8.112, 7.9, 5.809], [5.745, 7.101, 8.567], [7.882, 7.853, 7.43], [10.353, 6.924, 7.678], [9.393, 4.575, 11.479], [9.875, 10.002, 11.786], [10.484, 7.724, 9.109], [8.916, 10.094, 10.467], [9.118, 6.08, 10.976], [2.57, 4.046, 10.028], [7.291, 6.694, 8.419], [4.309, 4.074, 6.715], [9.583, 0.381, 14.358], [6.33, 0.22, 11.982], [3.362, 9.729, 8.224], [4.557, 2.524, 7.027], [8.149, 4.062, 5.417], [8.451, 0.153, 7.291], [8.473, 1.536, 8.159], [9.356, 8.819, 9.545], [3.237, 0.706, 8.977], [7.405, 5.312, 7.571], [1.394, 8.473, 9.103], [3.285, 7.091, 7.791], [7.002, 2.208, 8.229], [9.685, 7.836, 5.374], [1.949, 8.803, 15.012], [10.195, 3.145, 11.674], [7.967, 6.369, 9.863], [2.128, 5.66, 12.093], [0.937, 3.08, 12.737], [0.035, 10.249, 13.235], [2.066, 2.408, 13.765], [9.015, 0.968, 9.592], [2.06, 8.433, 11.907], [4.376, 4.826, 8.149], [7.378, 7.676, 15.404], [3.496, 1.751, 13.131], [2.786, 3.86, 14.219], [1.48, 3.303, 9.105], [0.984, 4.418, 7.906], [2.215, 1.93, 8.472], [5.467, 0.406, 15.996], [9.368, 2.627, 7.399], [1.373, 0.634, 13.082], [7.318, 6.586, 5.244], [1.026, 5.926, 5.648], [5.529, 4.662, 5.789], [3.79, 10.129, 19.592], [3.721, 6.43, 22.035], [6.208, 1.183, 23.794], [3.721, 9.929, 22.037], [8.313, 2.794, 19.924], [6.25, 6.43, 21.837], [1.003, 6.426, 21.858], [7.196, 4.426, 19.754], [6.207, 4.681, 23.792], [3.409, 1.176, 23.855], [2.103, 8.55, 19.567], [8.648, 8.178, 23.858], [0.963, 4.676, 23.814], [6.208, 8.186, 23.787], [8.978, 2.923, 22.043], [9.72, 0.947, 20.314], [7.971, 9.82, 19.996], [5.714, 7.831, 18.355], [7.305, 7.906, 19.684], [9.454, 5.754, 17.847], [6.684, 6.08, 18.044], [6.25, 9.937, 21.833], [2.26, 6.427, 23.438], [4.455, 4.328, 11.85], [2.9, 6.71, 19.93], [9.582, 5.348, 15.633], [10.095, 1.174, 22.338], [9.483, 10.21, 16.358], [7.501, 9.928, 23.422], [4.535, 8.197, 20.248], [1.005, 9.928, 21.857], [5.628, 9.882, 18.646], [9.416, 2.888, 18.339], [2.26, 2.925, 23.438], [0.618, 8.79, 13.904], [10.092, 4.674, 22.34], [6.113, 8.2, 16.395], [7.501, 6.427, 23.425], [2.26, 9.927, 23.438], [8.977, 9.926, 22.041], [9.801, 8.593, 20.172], [2.118, 0.863, 20.13], [6.252, 2.926, 21.835], [2.869, 2.812, 20.009], [6.086, 2.809, 17.758], [1.935, 2.674, 18.21], [7.5, 2.924, 23.424], [3.408, 8.177, 23.854], [4.839, 4.679, 22.318], [5.342, 4.555, 18.202], [8.268, 6.054, 19.432], [1.005, 2.921, 21.856], [3.723, 2.928, 22.039], [0.641, 10.063, 19.663], [6.612, 0.934, 17.511], [9.124, 3.588, 15.04], [4.838, 8.181, 22.316], [4.84, 1.179, 22.318], [1.749, 1.852, 15.327], [0.964, 8.178, 23.815], [8.647, 4.674, 23.856], [4.063, 6.632, 18.374], [10.094, 8.177, 22.34], [4.476, 1.429, 20.209], [8.289, 9.997, 18.051], [7.206, 1.184, 19.673], [0.964, 1.179, 23.815], [8.65, 1.174, 23.857], [4.38, 4.353, 20.019], [8.978, 6.426, 22.046], [3.407, 4.678, 23.853], [1.921, 4.91, 19.68], [3.294, 9.492, 14.364], [6.345, 3.071, 13.85], [0.765, 6.996, 12.582], [5.001, 2.84, 12.703], [2.98, 10.09, 12.202], [0.407, 5.982, 14.32], [1.199, 9.753, 16.083], [3.187, 0.152, 17.747], [6.701, 8.19, 14.038], [8.128, 2.121, 14.156], [5.417, 9.627, 14.55], [9.219, 7.033, 12.255], [5.029, 9.77, 12.327], [1.862, 1.065, 16.978], [8.082, 1.175, 16.121], [0.955, 4.795, 16.611], [0.297, 0.456, 17.867], [9.734, 4.678, 20.253], [4.07, 4.69, 16.686], [6.86, 0.383, 13.527], [2.567, 5.258, 15.537], [0.365, 4.23, 18.458], [8.74, 8.48, 15.83], [5.8, 1.681, 11.52]]}, "structure_after_r2SCAN": {"cell_angstrom": [10.5, 10.5, 29.0], "elements": "Si Si Si O O Si O Si O O O O O Si O Si O Si O O O Si O O Si O O O O O Si Si Si O Si Si O Si O O O O Si O Si O O O O O Si Si O O O Si Si O O O Si O O Si O O O O O O O O Hf O O O Hf O O O O O O O O O O O Hf Hf O O O O Hf O Hf Hf Hf Hf Hf O O O O Hf O Hf O Hf Hf O O O O Hf O O Hf O Hf Hf Hf O O Hf Hf O Hf Hf O O O O Hf O O O O O O O O O O O Zr Ti Zr O O O O Zr Zr O O Ti O O O O O O Zr Zr O O", "tags": "100000100111101010100010000011111100110000011010001111111110111101101000122212212212222111111221112121211212122211211122211221112212212111221221111111111111111111111111", "positions_angstrom": [[3.197, 5.105, 11.097], [4.351, 6.326, 8.725], [2.448, 8.462, 7.876], [2.838, 4.144, 6.036], [7.627, 9.33, 5.179], [5.653, 1.527, 7.626], [4.843, 0.967, 8.887], [7.677, 0.293, 5.873], [6.146, 0.677, 6.306], [7.654, 6.199, 15.331], [0.042, 6.569, 10.252], [3.882, 6.317, 10.254], [2.34, 7.434, 15.463], [7.079, 5.138, 5.979], [7.317, 10.022, 10.929], [1.261, 4.443, 6.286], [0.267, 2.88, 10.104], [0.442, 7.311, 6.227], [2.793, 0.528, 10.453], [1.574, 8.473, 6.493], [0.241, 3.421, 5.485], [9.214, 2.897, 5.801], [9.016, 2.198, 12.276], [8.537, 1.519, 5.142], [8.112, 7.9, 5.809], [5.745, 7.101, 8.567], [7.882, 7.853, 7.43], [10.353, 6.924, 7.678], [9.351, 4.566, 11.412], [9.803, 9.987, 11.788], [10.477, 7.734, 9.1], [8.875, 10.09, 10.451], [9.098, 6.083, 10.963], [2.531, 4.065, 10.052], [7.291, 6.694, 8.419], [4.309, 4.074, 6.715], [9.502, 0.42, 14.338], [6.28, 0.261, 11.924], [3.362, 9.729, 8.224], [4.557, 2.524, 7.027], [8.149, 4.062, 5.417], [8.451, 0.153, 7.291], [8.473, 1.536, 8.159], [9.341, 8.819, 9.539], [3.231, 0.722, 8.943], [7.405, 5.312, 7.571], [1.389, 8.476, 9.099], [3.285, 7.091, 7.791], [7.002, 2.208, 8.229], [9.685, 7.836, 5.374], [1.863, 8.895, 15.017], [10.156, 3.146, 11.612], [7.955, 6.388, 9.862], [2.126, 5.728, 12.107], [0.896, 3.133, 12.672], [-0.035, 10.288, 13.22], [2.003, 2.483, 13.719], [9.01, 0.966, 9.591], [1.992, 8.508, 11.869], [4.376, 4.826, 8.149], [7.273, 7.744, 15.351], [3.433, 1.803, 13.118], [2.676, 3.93, 14.207], [1.477, 3.311, 9.093], [0.984, 4.418, 7.906], [2.224, 1.96, 8.441], [5.315, 0.481, 15.922], [9.368, 2.627, 7.399], [1.287, 0.688, 13.044], [7.318, 6.586, 5.244], [1.026, 5.926, 5.648], [5.529, 4.662, 5.789], [3.56, 10.263, 19.527], [3.389, 6.571, 21.98], [5.876, 1.325, 23.739], [3.389, 10.07, 21.982], [8.068, 2.922, 19.844], [5.918, 6.571, 21.782], [0.671, 6.567, 21.803], [6.937, 4.554, 19.678], [5.875, 4.822, 23.737], [3.077, 1.317, 23.8], [1.843, 8.702, 19.479], [8.316, 8.319, 23.803], [0.631, 4.818, 23.76], [5.876, 8.328, 23.732], [8.645, 3.064, 21.988], [9.446, 1.092, 20.261], [7.674, 9.941, 19.913], [5.486, 7.947, 18.266], [7.049, 8.004, 19.61], [9.249, 5.868, 17.76], [6.456, 6.195, 17.943], [5.918, 10.078, 21.778], [1.928, 6.568, 23.383], [4.421, 4.356, 11.857], [2.65, 6.863, 19.832], [9.472, 5.436, 15.535], [9.763, 1.316, 22.283], [9.332, 10.294, 16.325], [7.169, 10.069, 23.367], [4.261, 8.329, 20.19], [0.672, 10.069, 21.802], [5.446, 9.991, 18.607], [9.176, 3.016, 18.268], [1.927, 3.067, 23.382], [0.562, 8.84, 13.895], [9.76, 4.816, 22.285], [5.996, 8.295, 16.32], [7.169, 6.569, 23.37], [1.928, 10.068, 23.383], [8.645, 10.067, 21.986], [9.517, 8.732, 20.132], [1.863, 0.984, 20.076], [5.92, 3.067, 21.78], [2.61, 2.944, 19.948], [5.902, 2.921, 17.672], [1.681, 2.789, 18.166], [7.168, 3.065, 23.369], [3.076, 8.318, 23.799], [4.507, 4.821, 22.264], [5.147, 4.647, 18.174], [8.026, 6.175, 19.314], [0.673, 3.062, 21.801], [3.391, 3.07, 21.984], [0.374, 10.201, 19.626], [6.435, 1.053, 17.414], [9.07, 3.668, 14.931], [4.506, 8.322, 22.261], [4.508, 1.32, 22.263], [1.626, 1.935, 15.272], [0.632, 8.32, 23.76], [8.315, 4.815, 23.801], [3.84, 6.758, 18.315], [9.761, 8.318, 22.285], [4.214, 1.562, 20.156], [8.095, 10.116, 18.001], [6.954, 1.323, 19.601], [0.632, 1.32, 23.76], [8.318, 1.315, 23.802], [4.129, 4.464, 19.968], [8.646, 6.568, 21.991], [3.075, 4.82, 23.798], [1.668, 5.049, 19.639], [3.207, 9.553, 14.334], [6.288, 3.119, 13.834], [0.738, 7.06, 12.536], [4.968, 2.858, 12.67], [2.908, 10.165, 12.171], [0.379, 6.057, 14.295], [1.091, 9.856, 16.069], [3.056, 0.329, 17.686], [6.644, 8.276, 13.972], [8.068, 2.179, 14.092], [5.337, 9.693, 14.481], [9.187, 7.017, 12.254], [4.96, 9.838, 12.278], [1.688, 1.184, 16.925], [7.947, 1.26, 16.056], [0.776, 4.892, 16.575], [0.11, 0.572, 17.817], [9.456, 4.808, 20.189], [3.812, 4.737, 16.723], [6.796, 0.442, 13.472], [2.397, 5.351, 15.493], [0.13, 4.355, 18.403], [8.631, 8.532, 15.83], [5.765, 1.727, 11.459]]}, "run_times": ["melt and quench of 2 cells with the learned potential PET-MAD, 64 runs (168 atoms): 2,771 to 4,837 s each on 4 vCPUs (AMD EPYC, Intel Xeon).", "r²SCAN relaxation, 128 runs (168 atoms): 106 to 725 s each on 16 vCPUs (AMD EPYC, Intel Xeon).", "HSE06 single point, 4 runs (168 atoms): 511 to 561 s each on 16 vCPUs (AMD EPYC)."]}